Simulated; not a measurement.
{"formula": "C6H13N3O2S", "space_group": "P-1", "property": "effective masses", "method": {"name": "r²SCAN+rVV10 without spin–orbit coupling or phonons, as the bare bands' conductivity masses, averaged over each edge's carriers at 300 K", "program": "The DFT code and BoltzTraP2 26.3.1"}, "notes": ["A carrier's mass is the harmonic mean over directions.", "The distance to the next band is the least at one k-point, among the states within 0.1 eV of the edge.", "A density-of-states mass gives the effective density of states at 300 K, and can lie under the conductivity mass where a band isn't parabolic.", "Values are capped at 50 mₑ. A heavier mass is only rough, and the interpolation's noise can make it far too light.", "Coordinates of k are in the reciprocal axes of the conventional cell.", "The remaining notes are on the crystal's structure and ground state.", "In a crystal of molecules, the gap in r²SCAN+rVV10 was typically 35 to 45% narrower than by G₀W₀ in our tests."], "structure": {"cell": {"a": 5.836, "b": 7.071, "c": 11.113, "alpha": 75.51, "beta": 84.07, "gamma": 80.17}, "sites": [["C", "2i", 0.0064, 0.2469, 0.3586], ["C", "2i", 0.2684, 0.349, 0.0101], ["C", "2i", 0.2773, 0.7771, 0.2267], ["C", "2i", 0.3017, 0.3158, 0.5083], ["C", "2i", 0.3279, 0.8258, 0.0248], ["C", "2i", 0.4803, 0.3285, 0.802], ["H", "2i", -0.0062, 0.5982, 0.6899], ["H", "2i", 0.0281, 0.8406, 0.7036], ["H", "2i", 0.1205, 0.7676, 0.5616], ["H", "2i", 0.1187, 0.982, 0.8902], ["H", "2i", 0.1308, 0.2633, 0.007], ["H", "2i", 0.1643, 0.29, 0.5825], ["H", "2i", 0.2063, 0.5055, 0.9729], ["H", "2i", 0.2728, 0.4676, 0.4521], ["H", "2i", 0.309, 0.3271, 0.1067], ["H", "2i", 0.345, 0.2644, 0.7714], ["H", "2i", 0.3908, 0.8675, 0.8342], ["H", "2i", 0.4731, 0.279, 0.5464], ["H", "2i", 0.4632, 0.487, 0.7578], ["O", "2i", 0.1899, 0.7785, 0.3324], ["O", "2i", 0.4607, 0.1999, 0.3025], ["N", "2i", 0.1744, 0.8653, 0.1187], ["N", "2i", 0.2783, 0.8942, 0.9068], ["N", "2i", 0.4735, 0.2903, 0.9361], ["S", "2i", 0.2906, 0.1473, 0.4137]], "relaxed_in": "r²SCAN+rVV10", "starting_structure": "a measured one from the Crystallography Open Database"}, "values": {"electron_mass_mₑ": 26, "electron_masses_by_direction_mₑ": {"at 19° from [10−1]": 16, "at 21° from [1−11]": 27, "at 2° from b": "over 50"}, "electron_density_of_states_mass_mₑ": 17, "effective_density_of_conduction_states_at_300_K_per_cm3": 1.8e+21, "conduction_bottom_at": "near k = (0.32, 0.09, 0.14)", "distance_to_the_next_conduction_band_eV": 0.0, "hole_mass_mₑ": 3.8, "hole_masses_by_direction_mₑ": {"at 10° from [1−1−1]": 2.7, "at 24° from [110]": 3.7, "at 12° from [1−11]": 6.6}, "hole_density_of_states_mass_mₑ": 3.3, "effective_density_of_valence_states_at_300_K_per_cm3": 1.5e+20, "valence_top_at": "zone-boundary point k = (0, 0, 0.5)", "distance_to_the_next_valence_band_eV": 0.08}, "ground_state": {"method": "r²SCAN+rVV10", "program": "dft", "energy_above_hull_meV_per_atom": 168, "magnetic_order": "none"}, "notes_on_the_results": {"notes": ["Electrons, whose edge lies at a point near k = (0.32, 0.09, 0.14): 16.3 mₑ at 19° from [10−1], 27.1 at 21° from [1−11] and 62 at 2° from b, with a harmonic mean of 26.2. Their density-of-states mass, with all bands and valleys, is 17.3 mₑ. At the edge's own wavevector, the next band lies 0.09 eV higher. Among the states within 0.1 eV of the edge, that vertical distance falls to zero.", "The remaining notes are on the crystal's structure and ground state.", "Its volume ends 6% smaller than in the measured structure from which it began. The calculation leaves out thermal and zero-point expansion."], "on_the_method": {"known_error": "We have no test on crystals of molecules or on bands as narrow as its electrons' and holes', whose masses depend strongly on the functional, and whose real carriers often hop as small polarons."}}, "run_times": {"this_property": ["r²SCAN+rVV10 single point with band energies, 5 runs (50 atoms, 24 k-points): from 7 s (bands at 1 k-point) to 44 s (bands at 295 k-points) on 16 vCPUs (AMD EPYC), summing to 2.1 min.", "BoltzTraP2, band interpolation and Boltzmann transport (50 atoms, 6 bands, 329 irreducible k-points): 4 s on 4 vCPUs (AMD EPYC).", "Together these used 34 vCPU-minutes."]}}